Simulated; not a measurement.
{"step": "SiCl2CH3* → CH3* + SiCl2*", "face": "PtSi(011)", "about": "Part of a network of reactions for the thermal atomic layer deposition of PtSi on itself. The slab was cut from the crystal at rev-vdW-DF2's lattice (a = 5.657, b = 3.626, c = 5.967 Å), and is 8.2 Å thick, with its lowest 50% of atoms held and Si outermost. In rev-vdW-DF2 it had the lowest surface energy of 37 endings of 9 low-index faces that aren't polar, each in its smallest cell, at chemical potentials midway between those of the film's equilibria with its two neighbouring solids. In rev-vdW-DF2's tests of this slab with Cl, CO and an adatom, a finer k-mesh than the energies' moved an energy of adsorption by up to 0.02 eV (1.4%), and more held layers by 0.11 eV (9.7%), where the percentages are of those energies' mean size.", "method": "Plane-wave PAW DFT in our DFT code. rev-vdW-DF2 made the structures and vibrations, from starts that learned potentials proposed, and r²SCAN+rVV10, optB88-vdW and RPBE are single points on those structures. optB88-vdW is close kin to rev-vdW-DF2, so their agreement shows little, and RPBE has no dispersion, so it binds large fragments too weakly. A star marks what is adsorbed. Each fragment is alone in its cell on a clean face, where a film that grows is crowded and rough. Energies are electronic, with no zero-point energy unless they say so. The slab is Pt48Si48, with its lowest 48 atoms held, in a cell of 1.58 nm² by 25 Å, with a dipole correction. Its k-mesh is 2×2 shifted for structures and 2×2 shifted for energies, which are extrapolated from a Gaussian smearing of 0.2 eV. Each energy had a search for lower electronic states. rev-vdW-DF2's also tested for a magnet, and the other methods have spin only where it found one. Wavenumbers are with the slab held still, so by the reduced mass the stretch of a bond to one of its atoms is too low, by up to about half where that atom is much the lighter. Reactants and products are each at their lowest found, and apart, from runs that aren't among those timed here. Atoms count as bonded within 1.22 times the sum of their covalent radii plus 0.1 Å, and hollows of different stacking aren't told apart.", "search": "The learned potential PET-MAD began 18 scans and 40 guesses with the bonds half made, and refined the lowest, which it also tried at 24 other places. Another learned potential climbed from 32 copies of the lowest tops. DFT tried 4 of the lowest paths, and a lower one may exist. Moves between sites and conformers are taken to be faster than the step. One calculator jumped between all these structures, which is the likely cause of any warning on its trajectory's energy.", "known_errors": ["Against 15 barriers of small molecules on Ru, Rh, Ir and NiAl, derived from measurements (three are those of functionals that match molecular beams, one of them RPBE), the mean absolute error was 0.41 eV (46% of the mean size) in rev-vdW-DF2, 0.50 (55%) in r²SCAN+rVV10, 0.35 (39%) in optB88-vdW and 0.16 (18%) in RPBE. On average rev-vdW-DF2 put the 7 from the gas 0.56 eV (77%) too low, the 5 splittings on the surface 0.29 eV (31%) too low and the 3 recombinations 0.28 eV (22%) too high. In rev-vdW-DF2, 29 differences between them of over 0.2 eV (0.87 on average) were 58% off, and 86% had the right sign. So rev-vdW-DF2 missed our pass mark (0.2 eV and 25%, with differences under 50% off and 85% right in sign). RPBE met it. Trends between faces are barely tested. No measured case had a halogen, a precursor or a large ligand, or was on Mo or a silicide.", "A random 162 steps were searched again on PET-MAD alone, about three times as hard and from another seed. In rev-vdW-DF2 its top was over 0.1 eV lower (about 14% of a typical barrier) in 24, and that much higher in 11. Only 10 of the lower ones were converged saddles that lead to the products, and those were at most 0.5 eV lower.", "As a test of the program alone, VASP made r²SCAN+rVV10 single points on the same structures for 1099 steps of smaller fragments without spin. Its barriers differed from our DFT code's by a mean 0.004 eV (0.6% of their mean size), and by at most 0.03."], "outcome": "The top is a saddle that was converged on DFT's forces, with a negative curvature along its mode. DFT relaxations from its two sides gave the structures before and after it. Those could stop at 0.05 eV/Å, so either may be a shelf and no true minimum.", "top_above_the_reactants_eV": {"rev-vdW-DF2": 1.35, "r²SCAN+rVV10": 1.41, "optB88-vdW": 1.46, "RPBE": 1.61, "range": "0.26 eV, 18% of their mean size (0.11 eV without RPBE)"}, "reaction_energy_eV": {"rev-vdW-DF2": -0.25, "r²SCAN+rVV10": -0.24, "optB88-vdW": -0.2, "RPBE": -0.07, "range": "0.18 eV, 95% of their mean size (0.05 eV without RPBE)", "signs": "agree"}, "rates": {"about": "By transition-state theory, at kT/h over the highest in free energy of the top and the two sides, with no tunnelling, diffusion or count of equivalent paths. Where two fragments meet, a constant is per site, and is to be multiplied by both coverages. The adsorbate's atoms vibrate harmonically on a rigid slab, with imaginary modes and those under 50 cm⁻¹ raised to that, which understates the entropy of what is loosely bound.", "°C": [200, 300, 400], "forward": {"rev-vdW-DF2_zero_point_change_to_the_top_eV": -0.05, "rev-vdW-DF2_prefactor_over_the_top_at_300_°C_per_s": "2.2e+12", "log10_rate_constant_per_s": {"rev-vdW-DF2": [-1.6, 0.9, 2.6], "r²SCAN+rVV10": [-2.2, 0.4, 2.2], "optB88-vdW": [-2.7, -0.1, 1.8], "RPBE": [-4.3, -1.4, 0.7], "range": [2.7, 2.3, 1.9], "range_without_RPBE": [1.1, 1.0, 0.8]}}, "backward": {"rev-vdW-DF2_zero_point_change_to_the_top_eV": -0.03, "rev-vdW-DF2_prefactor_over_the_top_at_300_°C_per_s": "2.4e+12", "log10_rate_constant_per_s": {"rev-vdW-DF2": [-4.4, -1.5, 0.6], "r²SCAN+rVV10": [-4.9, -1.9, 0.3], "optB88-vdW": [-5.0, -2.0, 0.2], "RPBE": [-5.3, -2.2, 0.0], "range": [0.9, 0.7, 0.6], "range_without_RPBE": [0.6, 0.5, 0.4]}}}, "in_rev-vdW-DF2": {"apart": {"SiCl2CH3*": "Si to 1 Si", "CH3*": "C to 1 Si", "SiCl2*": "Si to 2 Pt and 1 Si"}, "along_the_path": {"before": {"eV_against_the_top_on_the_structures_mesh": -0.95, "parting_C1–Si5_Å": 1.87, "bonded": "Si to 1 Pt; Cl to 1 Si"}, "top": {"eV_against_the_top_on_the_structures_mesh": 0.0, "parting_C1–Si5_Å": 2.12, "bonded": "C to 1 Si; Si to 1 Pt and 1 Si"}, "after": {"eV_against_the_top_on_the_structures_mesh": -1.59, "parting_C1–Si5_Å": 4.04, "bonded": "C to 1 Si; Si to 2 Pt and 1 Si"}}, "at_the_top": {"bonds_to_the_slab_Å": {"C1–Si(s)": [2.19], "Si5–Pt(s)": [2.37], "Si5–Si(s)": [2.68]}, "own_bonds_Å": {"C1–H2": 1.11, "C1–H3": 1.1, "C1–H4": 1.11, "C1–Si5": 2.12, "Si5–Cl6": 2.09, "Si5–Cl7": 2.08}, "bader_charge_e": -0.02, "bader_charges_e": {"C1": -0.83, "H2": 0.08, "H3": 0.07, "H4": 0.1, "Si5": 2.02, "Cl6": -0.72, "Cl7": -0.74}, "work_function_eV": {"clean": 5.07, "with_it": 4.83}, "d_band_centre_of_the_bonded_atoms_when_clean_eV": -3.52, "largest_move_of_a_slab_atom_Å": 0.24, "wavenumbers_cm-1": "187i 29 62 75 110 123 156 208 264 285 387 499 505 588 707 1211 1347 1373 2890 2920 3037", "structure_Å": "C1 0.00 0.00 2.11; H2 0.49 0.98 1.95; H3 0.74 -0.78 2.31; H4 -0.54 0.20 3.06; Si5 -1.91 -0.74 1.58; Cl6 -1.93 -2.27 3.00; Cl7 -3.07 0.77 2.42; Si(s) 0.09 -0.07 -0.08; Pt(s) -1.93 -1.28 -0.73"}}, "run_times": ["a search for a fragment's poses with the learned potential PET-MAD (103 atoms): 398 s on 16 vCPUs (AMD EPYC).", "a search for a step's saddles with the learned potential PET-MAD (103 atoms): 2,037 s on 16 vCPUs (Intel Xeon).", "rev-vdW-DF2 search for a saddle and its ends in our DFT code, with the learned potential PET-MAD choosing the steps, 2 runs (103 atoms): 2,209 to 3,146 s each on 16 vCPUs (Intel Xeon).", "rev-vdW-DF2 relaxation of a slab in our DFT code (96 atoms): 43 s on 16 vCPUs (AMD EPYC).", "rev-vdW-DF2 single point on a slab in our DFT code, with a search for lower electronic states, 3 runs (96 to 103 atoms): 25 to 302 s each on 16 vCPUs (AMD EPYC).", "r²SCAN+rVV10 single point on a slab in our DFT code, with a search for lower electronic states, 2 runs (96 to 103 atoms): 137 to 586 s each on 16 vCPUs (AMD EPYC, Intel Xeon).", "optB88-vdW single point on a slab in our DFT code, with a search for lower electronic states, 2 runs (96 to 103 atoms): 42 to 49 s each on 16 vCPUs (AMD EPYC).", "RPBE single point on a slab in our DFT code, with a search for lower electronic states, 2 runs (96 to 103 atoms): 25 to 55 s each on 16 vCPUs (AMD EPYC).", "searches for saddles and their ends with a learned potential, and not DFT (103 atoms): 8 s on one shared H100.", "rev-vdW-DF2 force constants of an adsorbate by finite differences in our DFT code, 2 runs (103 atoms): 510 to 829 s each on 16 vCPUs (AMD EPYC, Intel Xeon)."]}